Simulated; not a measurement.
{"formula": "CrV3O9", "space_group": "C2/c", "property": "magnetic ordering temperature, exchange couplings and magnons", "method": {"name": "r²SCAN+U (U = 1 eV on Cr and 1 eV on V) fit to collinear orders' energies, with a classical Monte Carlo", "program": "The DFT code and UppASD 6.0.2", "known_error": "On oxides and fluorides with a U it was mostly too low, and came within a quarter of the measured ordering temperature for 7 of 9 in our first test but only 1 of 11 in a second, where it gave 0.1 to 2 times the measured one, and it was far too high for a ferromagnetic iodide."}, "notes": ["The couplings are from the energies of collinear orders, with the relaxed crystal held. 19 runs were made, in cells of up to 52 atoms. The k-meshes have 15 to 30 points.", "The magnons are from linear spin-wave theory without anisotropy.", "The Curie–Weiss temperature is much rougher than an ordering temperature, and can have the wrong sign where couplings compete.", "A coupling's neighbours are the number of such pairs that an atom of its first site has, on average.", "With the same couplings, quantum spins S would have mean-field and Curie–Weiss temperatures (S + 1)/S times as large as these classical ones.", "With a U the couplings and magnons may still be too strong. Classical spins order too low, which can hide that in the temperature.", "The remaining notes are on the crystal's structure and ground state.", "In our tests on oxides, the gap in r²SCAN with a U missed measured ones by 0.5 eV on average, and was about as often too wide as too narrow.", "r²SCAN+U can choose the wrong magnetic order, or give one to a crystal that really has none."], "values": {"neel_temperature_K": 6.5, "mean_field_temperature_K": 9.0, "curie_weiss_temperature_K": -11, "model_keeps_the_order": true, "magnon_bandwidth_meV": 1.9, "fastest_magnon_speed_km_per_s": 1.0, "slowest_magnon_speed_km_per_s": 0.6, "mean_spins_with_what_they_induce_μB": {"Cr": 3.0}, "chief_couplings": [{"pair": "Cr–Cr", "distance_Å": 5.71, "neighbours": 2, "spins": "opposed", "J_meV": -0.56}, {"pair": "Cr–Cr", "distance_Å": 6.06, "neighbours": 4, "spins": "opposed", "J_meV": -0.25}, {"pair": "Cr–Cr", "distance_Å": 6.94, "neighbours": 2, "spins": "parallel", "J_meV": 0.06}, {"pair": "Cr–Cr", "distance_Å": 7.78, "neighbours": 2, "spins": "parallel", "J_meV": -0.01}, {"pair": "Cr–Cr", "distance_Å": 8.85, "neighbours": 2, "spins": "parallel", "J_meV": -0.16}, {"pair": "Cr–Cr", "distance_Å": 8.99, "neighbours": 4, "spins": "opposed", "J_meV": -0.11}]}, "structure": {"cell": {"a": 13.934, "b": 6.939, "c": 9.947, "beta": 125.88}, "sites": [["Cr", "4c", 0.25, 0.25, 0], ["V", "4e", 0, 0.4809, 0.25], ["V", "8f", 0.1233, 0.1024, 0.1819], ["O", "4a", 0, 0, 0], ["O", "8f", 0.0745, 0.3309, 0.1967], ["O", "8f", 0.1003, 0.3832, 0.9093], ["O", "8f", 0.1645, 0.0346, 0.8443], ["O", "8f", 0.2339, 0.1266, 0.1638]], "relaxed_in": "r²SCAN+U (U = 1 eV on Cr and 1 eV on V)", "starting_structure": "a calculated one from the Alexandria database"}, "ground_state": {"method": "r²SCAN+U", "program": "dft", "energy_above_hull_meV_per_atom": 16, "magnetic_order": "antiferromagnetic"}, "notes_on_the_results": {"notes": ["They are fitted to E = −Σ J e·e over pairs of unit vectors, so a positive J favours parallel spins. There are 8 couplings, out to 9.0 Å, which take in those of longer bonds. Of the couplings, 2 are too small to tell from none, and taken as none. The fit misses the energies by 0.00 meV per spin, where those energies span 2.6 meV per spin.", "All of one atom's couplings add up to: Cr +2.32 meV. In such a sum each counts as positive where it favours this order. In the model, parallel spins lie 2.6 meV per spin above this order, with the structure held.", "In the model this order is stable against every small turn, so no spiral, canting or other order lies lower."]}, "run_times": {"this_property": ["r²SCAN+U single point, 19 runs (spin-polarised): from 16 s (26 atoms, 30 k-points) to 54 s (52 atoms, 18 k-points) on 16 vCPUs (AMD EPYC), summing to 9.2 min.", "UppASD, classical Heisenberg Monte Carlo temperature scan with the model's ground state and spin waves (2 spins and 16 couplings per cell, supercells of some thousands of spins): 16 s on 16 vCPUs (Intel Xeon).", "Together these used 2.5 vCPU-hours."]}}